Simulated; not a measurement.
{"formula": "BaSrMgSi2O7", "space_group": "P2_1", "property": "lattice thermal conductivity", "of": {"temperature_K": 600}, "method": {"name": "the phonons' Boltzmann equation with three-phonon, four-phonon and isotope scattering, and wave-like tunnelling between branches, on forces from r²SCAN", "program": "The DFT code, phono3py 4.13 and FourPhonon 1.3, with our own scripts for the force constants", "known_error": "In our test of r²SCAN near 300 K on 7 crystals with such strongly damped phonons, it was typically a factor of 1.4 from the measured value, and mostly too low."}, "notes": ["Ba and Sr are ordered here on sites with like surroundings, over which a real sample may mix them at random. The conductivity is the ordered model's. Scattering by disorder is left out, so the disordered alloy's may be several times lower, above all where it mixes unlike masses.", "The conductivity is a mean over directions, for the perfect lattice as it is at 0 K, whether or not that survives to this temperature.", "The force constants were fitted to the forces in 142 randomly displaced supercells, with Born charges found by perturbation theory with r²SCAN.", "The strongest bonds set the cubic forces' share, which says little of a loosely held atom.", "The carriers' medians are weighted by the heat that each mode carries, and that of the free path needn't be the product of the other two. These medians follow whichever modes still carry the heat, so more scattering can raise them.", "Branches are counted from the lowest at each wavevector.", "The phonons' mesh has 225 wavevectors, and a listed mode's share of the heat is that of all its equivalent wavevectors together. The modes nearest Γ also stand for the longer waves that the mesh misses, so their shares, and those of the lowest frequencies, depend on the mesh.", "Tunnelling between branches is in the conductivity, and is left out of the shares of the heat and of the medians.", "Wavevectors q are in the reciprocal axes of the conventional cell.", "The remaining notes are on the crystal's structure and ground state.", "The gap in r²SCAN is typically 20 to 30% too narrow, by our tests."], "caution": "Some of these results are doubtful; see the notes after them.", "structure": {"cell": {"a": 5.275, "b": 8.122, "c": 8.126, "beta": 90.91}, "sites": [["Ba", "2a", 0.0131, 0, 0.0881], ["Sr", "2a", 0.0042, 0.6662, 0.4162], ["Mg", "2a", 0.4979, 0.8335, 0.747], ["Si", "2a", 0.4446, 0.4708, 0.6016], ["Si", "2a", 0.4562, 0.1952, 0.8767], ["O", "2a", 0.2397, 0.6911, 0.1273], ["O", "2a", 0.2513, 0.9727, 0.4045], ["O", "2a", 0.2953, 0.4111, 0.4347], ["O", "2a", 0.3109, 0.0274, 0.8189], ["O", "2a", 0.3122, 0.642, 0.6613], ["O", "2a", 0.3357, 0.2551, 0.0503], ["O", "2a", 0.3492, 0.3333, 0.7404]], "relaxed_in": "r²SCAN", "starting_structure": "a calculated one from the Materials Project"}, "values": {"conductivity_W_per_m_K": 1.7, "conductivity_by_axis_W_per_m_K": {"a": 1.1, "b": 2.0, "c": 2.0}, "isotopically_pure_conductivity_W_per_m_K": 1.7, "conductivity_in_100_nm_grains_W_per_m_K": 1.5, "conductivity_by_axis_within_one_100_nm_grain_W_per_m_K": {"a": 1.0, "b": 1.7, "c": 1.8}, "frequency_below_which_heat_is_carried_in_100_nm_grains_cm-1": {"50%": 59, "90%": 498}, "percent_of_heat_by_the_lowest_three_branches_in_100_nm_grains": 60, "lattice_thermal_diffusivity_mm2_per_s": 0.67, "isochoric_heat_capacity_MJ_per_m3_K": 2.55, "heat_carriers": {"median_free_path_nm": 10, "median_speed_km_per_s": 2.8, "median_lifetime_ps": 4.0, "percent_of_heat_capacity_that_carries_half_the_heat": 0.41}, "frequency_below_which_heat_is_carried_cm-1": {"50%": 49, "90%": 476}, "percent_of_heat_by_frequency_cm-1": {"0 to 100": 71, "100 to 200": 6, "200 to 300": 6, "300 to 400": 5, "400 to 500": 3, "500 to 600": 4, "over 600": 3}, "percent_of_heat_by_branch": {"1": 22, "2": 30, "3": 17, "4": 2, "5": 0, "6": 0, "7 to 72": 29}, "modes_that_carry_the_most_heat": [{"branch": 2, "at": "q = (0, 1/5, 0)", "equivalent_wavevectors": 2, "frequency_cm-1": 30, "speed_km_per_s": 3.5, "lifetime_ps": 28, "percent_of_heat": 6.6}, {"branch": 2, "at": "q = (0, 0, 1/5)", "equivalent_wavevectors": 2, "frequency_cm-1": 29, "speed_km_per_s": 3.4, "lifetime_ps": 28, "percent_of_heat": 6.2}, {"branch": 3, "at": "q = (0, 0, 1/5)", "equivalent_wavevectors": 2, "frequency_cm-1": 49, "speed_km_per_s": 5.2, "lifetime_ps": 8.3, "percent_of_heat": 4.4}, {"branch": 1, "at": "q = (1/9, 1/5, 0)", "equivalent_wavevectors": 4, "frequency_cm-1": 34, "speed_km_per_s": 2.9, "lifetime_ps": 16, "percent_of_heat": 4.0}, {"branch": 3, "at": "q = (1/9, 0, 0)", "equivalent_wavevectors": 2, "frequency_cm-1": 41, "speed_km_per_s": 5.7, "lifetime_ps": 7.7, "percent_of_heat": 3.9}, {"branch": 3, "at": "q = (0, 1/5, 0)", "equivalent_wavevectors": 2, "frequency_cm-1": 48, "speed_km_per_s": 5.0, "lifetime_ps": 7.4, "percent_of_heat": 3.5}, {"branch": 1, "at": "q = (0, 1/5, 1/5)", "equivalent_wavevectors": 4, "frequency_cm-1": 36, "speed_km_per_s": 2.8, "lifetime_ps": 11, "percent_of_heat": 2.8}, {"branch": 2, "at": "q = (1/9, 1/5, 0)", "equivalent_wavevectors": 4, "frequency_cm-1": 38, "speed_km_per_s": 3.3, "lifetime_ps": 7.0, "percent_of_heat": 2.3}], "heat_capacity_weighted_anharmonic_linewidth_percent_of_frequency": 5.1, "cubic_forces_at_classical_thermal_displacements_percent_of_harmonic": 21, "four_phonon_percent_of_heat_carrying_phonons_scattering": 14, "tunnelling_percent_of_conductivity": 37}, "ground_state": {"method": "r²SCAN", "program": "dft", "energy_above_hull_meV_per_atom": 1, "magnetic_order": "none"}, "notes_on_the_results": {"notes": ["The conductivity would be 12% higher without four-phonon scattering, and unchanged in the relaxation-time approximation.", "Our own correction for the longest sound waves, which phono3py's mesh samples poorly, gives 13% of the conductivity.", "The grains' walls are taken to scatter every phonon. The conductivity in grains includes 0.64 W/(m K) of tunnelling, which was calculated again with the walls' scattering added to the modes' widths. The values by axis within one grain include tunnelling.", "Tunnelling isn't calculated again for the mean values without four-phonon scattering and with one isotope of each element, but is held at 0.64 W/(m K).", "By the fitted force constants, the lowest optical mode at Γ is 70 cm⁻¹, with 60% of its kinetic energy on Ba and 33% on Sr; and the lowest mode of the waves that double the cell, at q = (0, 0, 1/2), is 59 cm⁻¹, moving the atoms mostly along b, with 66% of its kinetic energy on Ba and 16% on O. A mode can be low because its atoms are heavy, so these shares needn't show which atom is held most loosely.", "At 600 K its phonons are strongly damped. Heat then also shifts their frequencies, which is left out, and can change the value by a third or more.", "A separate calculation of its harmonic spectrum, by frozen waves, found no imaginary mode at its own wavevectors."]}, "run_times": {"this_property": ["Drawing of randomly displaced supercells: 3 s on 4 vCPUs (AMD EPYC).", "r²SCAN single point, 146 runs: from 7 s (72 atoms, 4 k-points) to 32 s (120 atoms, 2×2×2 k-mesh) on 16 vCPUs (AMD EPYC), summing to 33 min.", "r²SCAN DFPT permittivity and Born charges with their ground state (24 atoms, 24 k-points, further k-points of its own for the field's response): 26 s on 16 vCPUs (AMD EPYC).", "phono3py and FourPhonon, phonon Boltzmann transport with three-phonon scattering and randomly sampled four-phonon processes, after a fit of force constants to given forces (24 atoms, 225 three-phonon q-points): 22 min on 16 vCPUs (AMD EPYC).", "Together these used 15 vCPU-hours."]}}